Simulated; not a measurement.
{"formula": "In2Te5", "space_group": "C2/m", "property": "electric field gradients and quadrupole couplings", "method": {"name": "r²SCAN+rVV10", "program": "dft", "known_error": "In our tests on 74 crystals, 83 quadrupole couplings of various elements lay typically 10% from the measured ones, and within 25% four times in five, though small ones can be far off."}, "notes": ["The gradients are for atoms at rest. Vzz is the tensor's principal value of largest size. A coupling is the size of eQVzz/h, for the isotope's tabulated quadrupole moment Q (Stone, IAEA, INDC(NDS)-0833, 2021). A site's number counts its element's sites in the structure's order.", "Spin–orbit coupling is left out, which can move the gradients at and beside In and Te. In our tests it moved some heavy elements' by next to nothing, and Bi's in Bi₂Se₃ by over half.", "The remaining notes are on the crystal's structure and ground state.", "Without spin–orbit coupling, a narrow gap in r²SCAN+rVV10 of a compound of Sb, Te, Hg or Tl can be too wide as well as too narrow."], "caution": "Some of these results are doubtful; see the notes after them.", "values": {"sites": {"In": {"Vzz_1e21_V_per_m2": -8.22, "asymmetry": 0.3, "Vzz_axis": "towards a neighbouring Te", "isotope": "115In", "quadrupole_coupling_size_MHz": 154, "highest_NQR_line_MHz": 25.4}, "Te1": {"Vzz_1e21_V_per_m2": -100, "asymmetry": 0.01}, "Te2": {"Vzz_1e21_V_per_m2": -6.6, "asymmetry": 0.82}, "Te3": {"Vzz_1e21_V_per_m2": 12.4, "asymmetry": 0.37}}}, "structure": {"cell": {"a": 13.619, "b": 4.325, "c": 9.984, "beta": 124.38}, "sites": [["In", "4i", 0.3837, 0, 0.6017], ["Te", "2a", 0, 0, 0], ["Te", "4i", 0.1795, 0, 0.6185], ["Te", "4i", 0.3996, 0, 0.1051]], "relaxed_in": "r²SCAN+rVV10", "starting_structure": "a calculated one from the Alexandria database"}, "ground_state": {"method": "r²SCAN+rVV10", "program": "dft", "energy_above_hull_meV_per_atom": 0, "magnetic_order": "none"}, "notes_on_the_results": {"notes": ["By Löwdin's projections, In's p orbital along the axis of Vzz holds 0.61 electrons, and the two across it 0.55 each on average. These counts move charge from anions to cations, so they compare only between sites with like neighbours, and to about 0.03 electron. In our tests an imbalance of under 0.2 electron followed the gradient poorly.", "Where the asymmetry is near 1, Vzz's sign and axis say little."]}, "run_times": {"this_property": ["r²SCAN+rVV10 single point with electric field gradients (7 atoms, 180 k-points): 19 s on 4 vCPUs (AMD EPYC).", "r²SCAN+rVV10 single point (7 atoms, 180 k-points): 24 s on 4 vCPUs (AMD EPYC).", "Together these used 2.9 vCPU-minutes."]}}